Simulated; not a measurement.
{"formula": "CuMg2InS4", "space_group": "I-42m", "property": "point defect", "of": {"defect": "Al on Mg's site"}, "method": {"name": "HSE06 supercell at one k-point, with the atoms held where r²SCAN left them after a search in PBEsol, and corrected for its size", "program": "VASP 6.6.1, with our DFT code for the band gap and the permittivities, and pydefect 0.10.1 for the correction"}, "notes": ["Charges from +1 to −1 were calculated, in a supercell of 48 atoms whose images lie 10.5 Å apart. There, at one mean-value k-point, away from Γ, VASP relaxed eleven defect structures with PBEsol, and then, with r²SCAN, the best at each charge that the defect held. A relaxation stops, often at its first step in the second functional, once it is predicted to gain under 4 meV more in the first or 8 meV in the second, and that gain is counted. One that runs out of steps may have up to 50 meV left. The size correction (after Kumagai and Oba) uses a static permittivity of 7.9 to 8.0 by axis.", "Only the nearest neighbours are listed, so longer bonds may be left out.", "The remaining notes are on the crystal's structure and ground state.", "r²SCAN puts Cu's and Ag's filled d levels too high, so such a compound's gap is typically 0.6 to 1.1 eV too narrow, and can close."], "caution": "Some of these results are doubtful; see the notes after them.", "structure": {"cell": {"a": 5.609, "c": 11.159}, "sites": [["Cu", "2a", 0, 0, 0], ["Mg", "4d", 0, 0.5, 0.25], ["In", "2b", 0, 0, 0.5], ["S", "8i", 0.2385, 0.2385, 0.1223]], "relaxed_in": "r²SCAN", "starting_structure": "a calculated one, made by putting other elements into a structure from the Materials Project or the Crystallography Open Database and relaxing it with the learned potential PET-OMat"}, "values": {"host_band_gap_eV": 2.4, "stable_charges": [1, 0], "further_charges_may_be_stable": true, "transition_levels": [{"charges": "+1/0", "above_valence_band_eV": 2.35, "below_conduction_band_eV": 0.05, "kind": "shallow donor"}]}, "ground_state": {"method": "r²SCAN", "program": "our DFT code", "energy_above_hull_meV_per_atom": 28, "magnetic_order": "none"}, "notes_on_the_results": {"notes": ["VASP then ran HSE06 on three of the defect's structures and on the perfect cell, with the atoms held. Those are the states that were stable in r²SCAN or might become so, and the hybrid hasn't tested any other charge. The valence-band top is the perfect cell's highest level, moved by r²SCAN's step from its k-point to the true top, and the gap of 2.4 eV is HSE06's by our DFT code.", "As the Fermi level rises through the gap, the defect's charge goes from +1 to 0. (+1/0) is shallow: no deeper state of its electron was found, and a hydrogen-like model with a calculated band mass of 0.24 free-electron masses binds it by roughly 0.052 eV. No negative state was found to be stable in the gap (but no starting structure put a second electron into the first one's distortion).", "Counting from the valence-band top, the study from r²SCAN's energies, in the same gap, has (+1/0) at 2.20 eV. That study's energy at a charge of 0 isn't plain r²SCAN's, whose self-interaction tends to spread a carrier. The trapped electron's energy is taken from its orbital, as calculated in the same structure without that carrier. Not all of that study's levels are settled.", "At a charge of +1, it has 4 S at 2.29 Å, where Mg had 4 S at 2.44 Å.", "A shallow level's depth isn't the hybrid's own, since the model takes its mass and permittivity from the study in r²SCAN. HSE06 often makes so wide a gap too narrow, by a few tenths of an eV or, in the widest, by over 2 eV, so levels may lie further from one edge or both than is given, and one just inside the true gap may be missed."], "on_the_method": {"known_error": "Twenty donors' levels were 0.13 eV from measured ones on average, but the eight deeper than 0.1 eV were 0.3 off and the worst 1.2."}}, "run_times": {"this_property": ["Our DFT code, r²SCAN single point (8 atoms, 75 k-points): 8 s on 4 vCPUs (AMD EPYC).", "Our DFT code, HSE06 single point (8 atoms, 75 k-points): 22 s on 16 vCPUs (AMD EPYC).", "Our DFT code, r²SCAN single point with band energies (8 atoms, 5×5×5 k-mesh, bands at 4 k-points): 8 s on 4 vCPUs (AMD EPYC).", "Our DFT code, r²SCAN DFPT Γ-point phonons, permittivity and Born charges with their ground state (8 atoms, 5×5×5 k-mesh, further k-points of its own for the field's response): 29 s on 16 vCPUs (AMD EPYC).", "pydefect, finite-size charge corrections, 18 runs: 2 to 3 s each on 4 vCPUs, summing to 43 s.", "Its runs, timed or not, include those on the perfect crystal, and the semilocal search for the defect's structures."]}}